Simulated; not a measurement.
{"formula": "ZrNi2Ga2", "space_group": "P4/nmm", "property": "orbital make-up of the electronic states", "method": {"name": "r²SCAN, with Löwdin's projections of the states", "program": "our DFT code", "known_error": "In our tests on 61 crystals, our DFT code and VASP agreed within 0.05 eV on a centre and 1 point on a share nine times in ten, but another choice of orbitals often changes a share by 10 to 60% of itself, and typically moves a centre by 0.1 eV, or by 0.3 for an early metal's d and 0.7 for a metal's p."}, "notes": ["Our DFT code projects the states on free atoms' orbitals, made orthogonal by Löwdin's method, and our own script averages over energy, so counts and shares are approximate.", "A shell's centre is the mean energy of the middle 80% of its filled states, over all its element's atoms, and its marks are the means around their 10% and 90% points. Its count includes its share of the bonds, so a formally empty shell has one too.", "Energies are from the Fermi level, and states are counted down to −12 eV, or −17 for Zr 4d, Ga 4s and Ga 4p. A shell may have gaps between its marks, so its centre is a mean and needn't be a level. Weight in a distant band can pull a mark far out, and the centre too.", "Densities of states are of both spins, and are converged to about 5%, except beside narrow peaks and in dips. Those at the Fermi level are averaged over about 0.1 eV, so beside a steep edge they take in its tail.", "The rest of the states lies in shells that aren't named, such as most elements' outer s, or in no orbital, as between the atoms. Most metals' empty p shells aren't projected on, so their neighbours' counts and shares take in part of that weight."], "caution": "The crystal's structure or ground state is in some doubt; see the notes after the results.", "structure": {"origin_choice": 2, "cell": {"a": 3.835, "c": 10.016}, "sites": [["Zr", "2c", 0.25, 0.25, 0.2599], ["Ni", "2a", 0.75, 0.25, 0], ["Ni", "2c", 0.25, 0.25, 0.6396], ["Ga", "2b", 0.75, 0.25, 0.5], ["Ga", "2c", 0.25, 0.25, 0.8652]], "relaxed_in": "r²SCAN", "starting_structure": "a calculated one from the Alexandria database"}, "values": {"filled_shells": {"Zr 4d": {"electrons_per_atom": 2.9, "centre_eV": -2.21, "lower_mark_eV": -5.9, "upper_mark_eV": -0.3}, "Ni 3d": {"electrons_per_atom": 8.8, "centre_eV": -2.09, "lower_mark_eV": -3.4, "upper_mark_eV": -1.0}, "Ga 4s": {"electrons_per_atom": 1.2, "centre_eV": -7.11, "lower_mark_eV": -9.7, "upper_mark_eV": -3.0}, "Ga 4p": {"electrons_per_atom": 2.5, "centre_eV": -3.31, "lower_mark_eV": -7.2, "upper_mark_eV": -0.6}}, "states_at_the_fermi_level_per_eV_per_atom": 0.59, "mean_states_per_eV_per_atom_in_ranges_from_the_fermi_level": {"−1.5 to 0 eV": 0.85, "−0.3 to 0 eV": 0.57, "0 to 0.3 eV": 0.65, "0 to 1.5 eV": 0.48}, "shares_at_the_fermi_level_percent": {"Zr 4d": 38, "Ni 3d": 37, "Ga 4p": 20, "Ga 4s": 2, "the rest": 4}, "states_at_the_fermi_level_per_eV_per_atom_of_its_element": {"Zr 4d": 1.1, "Ni 3d": 0.54, "Ga 4s": 0.022, "Ga 4p": 0.29}}, "ground_state": {"method": "r²SCAN", "program": "our DFT code", "energy_above_hull_meV_per_atom": 89, "magnetic_order": "ferromagnetic", "kind_of_order_is_decided_in_this_method": false}, "notes_on_the_results": {"notes": ["Within 1.5 eV of the Fermi level the density of states, per eV and atom and averaged over about 0.1 eV, is highest (1.73) at the lower end of that range. Within 1.5 eV of the Fermi level it is lowest (0.29) at the upper end of that range.", "The remaining notes are on the crystal's structure and ground state.", "The magnetic order is undecided, since the lowest states are too close to rank with confidence. DFT often gives a metal weak moments that the real one lacks, so this one's may not be real."]}, "run_times": {"this_property": ["Our DFT code, r²SCAN single point with density of states (10 atoms, 324 k-points, 2,023-point k-mesh for the density of states, spin-polarised): 78 s on 16 vCPUs (Intel Xeon)."]}}